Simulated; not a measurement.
{"formula": "SrPb2CdF8", "space_group": "Pmmm", "property": "band gap", "method": {"name": "HSE06, without phonons or spin–orbit coupling, but for the values that name the coupling", "program": "dft", "known_error": "In our tests on ten halides of Tl or Pb, HSE06 without spin–orbit coupling missed the measured gap by 0.3 eV on average, either way."}, "notes": ["The change that spin–orbit coupling makes to the gap is from HSE06 made self-consistent with it.", "In our tests on five halides of Tl or Pb, HSE06's gap with the coupling was 0.4 to 1.0 eV narrower than the measured one.", "Coordinates of k are in the reciprocal axes of the conventional cell."], "structure": {"cell": {"a": 4.066, "b": 5.795, "c": 8.081}, "sites": [["Sr", "1a", 0, 0, 0], ["Pb", "2t", 0.5, 0.5, 0.2591], ["Cd", "1c", 0, 0, 0.5], ["F", "2o", 0.5, 0.2462, 0], ["F", "2p", 0.5, 0.228, 0.5], ["F", "4u", 0, 0.2362, 0.2644]], "relaxed_in": "r²SCAN", "starting_structure": "a calculated one from the Alexandria database"}, "values": {"band_gap_eV": 5.08, "gap_type": "indirect, but nearly direct", "valence_top_at": "zone-boundary point k = (0.5, 0.5, 0.5)", "conduction_bottom_at": "zone-boundary point k = (0, 0.5, 0)", "least_direct_gap_eV": 5.11, "least_direct_gap_at": "zone-boundary point k = (0, 0.5, 0)", "band_gap_with_spin_orbit_eV": 4.86, "gap_type_with_spin_orbit": "indirect", "least_direct_gap_with_spin_orbit_eV": 4.9}, "ground_state": {"method": "r²SCAN", "program": "dft", "energy_above_hull_meV_per_atom": 13, "band_gap_eV": 4.15, "band_gap_with_spin_orbit_eV": 3.95, "magnetic_order": "none"}, "run_times": {"this_property": ["HSE06 single point (12 atoms, 32 k-points): 12 s on 16 vCPUs (Intel Xeon).", "HSE06 single point with band energies (12 atoms, 16 k-points, bands at 1 k-point): 7 s on 16 vCPUs (Intel Xeon).", "HSE06+SOC single point with band energies (12 atoms, 16 k-points, bands at 1 k-point): 50 s on 16 vCPUs (Intel Xeon).", "Together these used 18 vCPU-minutes."]}}